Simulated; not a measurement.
{"formula": "ZnSO4·7H2O", "space_group": "P2_12_12_1", "property": "the elastic constants, and the bulk, shear and Young's moduli, in a hybrid", "method": {"name": "small strains in a hybrid, starting from the crystal as relaxed in PBE0", "program": "dft", "run_in": "PBE0", "as_run": ["The DFT code strained the relaxed crystal in PBE0. Its stresses are corrected for a coarse k-mesh by runs of r²SCAN."], "in_general": "The crystal is strained slightly along each independent direction, in the hybrid that relaxed it and its own magnetic order. Each cell's atoms are relaxed on a coarse k-mesh, and r²SCAN's change of stress on a fine one corrects for that, except in a magnetic or correlated insulator, or where a strain nearly closes r²SCAN's gap. The moduli are Hill's means at 0 K. The DFT code relaxes the crystal and each strained cell's atoms, and gives the stresses. Our own scripts combine them and fit the constants."}, "notes": ["The DFT code strained the relaxed crystal in PBE0. Its stresses are corrected for a coarse k-mesh by runs of r²SCAN."], "structure": {"cell": {"a": 6.761, "b": 11.921, "c": 12.136}, "sites": [["Zn", "4a", 0.0381, 0.0816, 0.3931], ["H", "4a", -0.0149, 0.5164, 0.3706], ["H", "4a", 0.0238, 0.896, 0.5255], ["H", "4a", 0.0306, 0.6365, 0.8926], ["H", "4a", 0.0428, 0.5638, 0.4857], ["H", "4a", 0.1014, 0.2674, 0.2771], ["H", "4a", 0.1301, 0.7654, 0.1994], ["H", "4a", 0.1022, 0.9036, -0.0037], ["H", "4a", 0.2281, 0.5838, 0.9422], ["H", "4a", 0.1727, 0.7796, 0.9662], ["H", "4a", 0.201, 0.8814, 0.4438], ["H", "4a", 0.191, 0.4206, 0.7249], ["H", "4a", 0.199, 0.9192, 0.7246], ["H", "4a", 0.2426, 0.5439, 0.6848], ["H", "4a", 0.2559, 0.9547, 0.2453], ["S", "4a", 0.0029, 0.2191, 0.8192], ["O", "4a", -0.0013, 0.2406, 0.3274], ["O", "4a", 0.0126, 0.3431, 0.8223], ["O", "4a", 0.0562, 0.4983, 0.4382], ["O", "4a", 0.0689, 0.172, 0.9247], ["O", "4a", 0.0751, 0.9208, 0.455], ["O", "4a", 0.1124, 0.6308, 0.9585], ["O", "4a", 0.1334, 0.1772, 0.7289], ["O", "4a", 0.201, 0.6827, 0.7039], ["O", "4a", 0.1938, 0.0291, 0.2442], ["O", "4a", 0.2001, 0.859, 0.9561], ["O", "4a", 0.2333, 0.5362, 0.1718]], "relaxed_in": "PBE0", "starting_structure": "a measured one from the Crystallography Open Database"}, "values": {"bulk_modulus_in_GPa": 25, "shear_modulus_in_GPa": 12, "Young's_modulus_in_GPa": 31}, "notes_on_the_results": {"notes": ["Elastic constants in GPa (atoms relaxed under strains of about 1%, x along a and y in the plane of a and b): C₁₁ = 39.1, C₁₂ = 19.6, C₁₃ = 18.3, C₂₂ = 43.5, C₂₃ = 17.6, C₃₃ = 34.0, C₄₄ = 11.4, C₅₅ = 11.0, C₆₆ = 18.5.", "A polycrystal, by Hill's mean: bulk modulus 25.1 GPa, shear modulus 11.9 GPa, Young's modulus 30.8 GPa, Poisson's ratio 0.30.", "Held at PBE0's lattice and not its own, and with its atoms relaxed, r²SCAN gives a bulk modulus of 23.4 GPa and a shear modulus of 11.0 GPa."]}, "run_times": {"this_calculation": ["r²SCAN relaxation in a fixed cell for the elastic constants, 7 runs (108 atoms, 24 k-points): from 78 s to 2.6 min (both of those: 7 steps) on 16 vCPUs, summing to 13 min.", "PBE0 relaxation in a fixed cell for the elastic constants, 6 runs (108 atoms, 2 k-points, 4 steps): 27 to 59 s each on 16 vCPUs, summing to 4.0 min.", "r²SCAN single point for the elastic constants, 6 runs (108 atoms, 2 k-points): 10 to 11 s each on 4 vCPUs (AMD EPYC), summing to 63 s.", "r²SCAN single point for the elastic constants, 6 runs (108 atoms, 24 k-points): 22 to 58 s each on 16 vCPUs, summing to 3.1 min.", "Together these used 5.5 vCPU-hours."]}}